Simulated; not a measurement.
{"formula": "C12H10MnN4O10", "space_group": "C2/c", "property": "band gap and magnetic moments under pressure", "method": {"name": "r²SCAN+rVV10, from cells of slightly less and more volume with the shape and atoms relaxed, at 0 K", "program": "dft", "known_error": "In our tests of r²SCAN on nine mostly stiff crystals without moments, the gap's dE/d ln V was on average 1.0 eV from the measured one and its dE/dP 7 meV per GPa, though a soft crystal's error per GPa can be many times that, and those tests say nothing of a magnet's slopes."}, "notes": ["Its molecules, chains or layers are only weakly bound to one another, so the modulus, and any slope per GPa, is rough.", "The remaining notes are on the crystal's structure and ground state.", "Without a U, the gap in r²SCAN+rVV10 of a compound with moments on an open d shell can be several times too narrow.", "r²SCAN+rVV10 can choose the wrong magnetic order, or give one to a crystal that really has none."], "caution": "The crystal's structure or ground state is in some doubt; see the notes after the results.", "structure": {"cell": {"a": 14.279, "b": 8.247, "c": 12.837, "beta": 114.11}, "sites": [["Mn", "4e", 0, 0.0112, 0.25], ["C", "8f", 0.0085, 0.1873, 0.9542], ["C", "8f", 0.0174, 0.2754, 0.4687], ["C", "8f", 0.0568, 0.3183, 0.1514], ["C", "8f", 0.1161, 0.1336, 0.9784], ["C", "8f", 0.1599, 0.1885, 0.6743], ["C", "8f", 0.185, 0.2819, 0.5989], ["O", "8f", 0.0851, 0.2071, 0.2245], ["O", "8f", 0.0789, 0.4654, 0.1697], ["O", "8f", 0.1278, 0.0401, 0.9071], ["O", "8f", 0.1427, 0.4405, 0.872], ["O", "8f", 0.186, 0.1846, 0.0687], ["N", "8f", 0.0631, 0.1453, 0.6478], ["N", "8f", 0.1139, 0.3253, 0.4977], ["H", "8f", 0.1196, 0.516, 0.289], ["H", "8f", 0.1365, 0.4676, 0.4222], ["H", "8f", 0.2174, 0.1519, 0.7568], ["H", "8f", 0.2174, 0.3905, 0.9029], ["H", "8f", 0.2628, 0.3237, 0.6215]], "relaxed_in": "r²SCAN+rVV10", "starting_structure": "a measured one from the Crystallography Open Database"}, "values": {"gap_slope_with_pressure_meV_per_GPa": -45.6, "gap_slope_with_log_volume_eV": 1.19, "least_direct_gap_slope_with_log_volume_eV": 1.21, "log_moment_slope_with_log_volume": -0.01, "hydrostatic_bulk_modulus_GPa": 26.1}, "ground_state": {"method": "r²SCAN+rVV10", "program": "dft", "energy_above_hull_meV_per_atom": 192, "band_gap_eV": 1.15, "magnetic_order": "antiferromagnetic", "kind_of_order_is_decided_in_this_method": false}, "notes_on_the_results": {"notes": ["With 2% less and more volume (steps of 0.02 in ln V), and the shape and atoms relaxed, in the same magnetic order, the pressure changes by +0.57 and −0.47 GPa, which is a bulk modulus of 26.1 GPa. Each 1% of volume changes a by 0.23%, b by 0.57% and c by 0.22%, and the angles too.", "The r²SCAN+rVV10 gap changes by −26 meV when squeezed and by +22 meV when stretched, so dE/d ln V is 1.19 eV and dE/dP is −45.6 meV per GPa.", "The gap stays direct, so the least direct gap has nearly the same slope.", "The integral of the spin density's size, which is 0.14 μB per atom, changes by +0.03% when squeezed and by −0.02% when stretched, so d ln m/d ln V is −0.01.", "The remaining notes are on the crystal's structure and ground state.", "Its volume ends 5% smaller than in the measured structure from which it began. The calculation leaves out thermal and zero-point expansion.", "The magnetic order is undecided, since the lowest states are too close to rank with confidence.", "The gap depends on the order: in r²SCAN+rVV10 and on the same k-points, another state, with a net moment of 5.0 μB per formula unit, has a gap that is 0.09 eV narrower."]}, "run_times": {"this_property": ["r²SCAN+rVV10 relaxation in a fixed cell, 9 runs (74 atoms, 75 k-points, spin-polarised): from 56 s (2 steps) to 7.2 min (6 steps) on 16 vCPUs, summing to 38 min.", "r²SCAN+rVV10 single point with band energies, 3 runs (74 atoms, 75 k-points, bands at 33 k-points, spin-polarised): 66 s to 2.4 min each on 16 vCPUs, summing to 5.0 min.", "Together these used 11 vCPU-hours."]}}